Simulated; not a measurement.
{"formula": "Zr4NiCuP2", "space_group": "Pm", "property": "orbital make-up of the electronic states", "method": {"name": "r²SCAN, with Löwdin's projections of the states", "program": "our DFT code", "known_error": "In our tests on 61 crystals, our DFT code and VASP agreed within 0.05 eV on a centre and 1 point on a share nine times in ten, but another choice of orbitals often changes a share by 10 to 60% of itself, and typically moves a centre by 0.1 eV, or by 0.3 for an early metal's d and 0.7 for a metal's p."}, "notes": ["Our DFT code projects the states on free atoms' orbitals, made orthogonal by Löwdin's method, and our own script averages over energy, so counts and shares are approximate.", "A shell's centre is the mean energy of the middle 80% of its filled states, over all its element's atoms, and its marks are the means around their 10% and 90% points. Its count includes its share of the bonds, so a formally empty shell has one too.", "Energies are from the Fermi level, and states are counted down to −12 eV, or −17 for Zr 4d and P 3p. A shell may have gaps between its marks, so its centre is a mean and needn't be a level. Weight in a distant band can pull a mark far out, and the centre too.", "Densities of states are of both spins, and are converged to about 5%, except beside narrow peaks and in dips. Those at the Fermi level are averaged over about 0.1 eV, so beside a steep edge they take in its tail.", "The rest of the states lies in shells that aren't named, such as most elements' outer s, or in no orbital, as between the atoms. Most metals' empty p shells aren't projected on, so their neighbours' counts and shares take in part of that weight."], "caution": "The crystal's structure or ground state is in some doubt; see the notes after the results.", "structure": {"cell": {"a": 5.264, "b": 3.638, "c": 7.52, "beta": 110.16}, "sites": [["Zr", "1a", 0, 0, 0], ["Zr", "1a", 0.4927, 0, 0.4923], ["Zr", "1b", 0.0562, 0.5, 0.635], ["Zr", "1b", 0.5615, 0.5, 0.1458], ["Ni", "1a", 0.9245, 0, 0.3566], ["Cu", "1b", 0.6368, 0.5, 0.7821], ["P", "1a", 0.4168, 0, 0.858], ["P", "1b", 0.1348, 0.5, 0.2803]], "relaxed_in": "r²SCAN", "starting_structure": "a calculated one from the Open Quantum Materials Database"}, "values": {"filled_shells": {"Zr 4d": {"electrons_per_atom": 3.2, "centre_eV": -2.07, "lower_mark_eV": -5.9, "upper_mark_eV": -0.3}, "Ni 3d": {"electrons_per_atom": 8.8, "centre_eV": -2.34, "lower_mark_eV": -3.8, "upper_mark_eV": -1.1}, "Cu 3d": {"electrons_per_atom": 9.6, "centre_eV": -3.79, "lower_mark_eV": -4.8, "upper_mark_eV": -2.6}, "P 3p": {"electrons_per_atom": 3.8, "centre_eV": -4.27, "lower_mark_eV": -6.0, "upper_mark_eV": -1.6}}, "states_at_the_fermi_level_per_eV_per_atom": 0.65, "mean_states_per_eV_per_atom_in_ranges_from_the_fermi_level": {"−1.5 to 0 eV": 0.77, "−0.3 to 0 eV": 0.63, "0 to 0.3 eV": 0.67, "0 to 1.5 eV": 0.47}, "shares_at_the_fermi_level_percent": {"Zr 4d": 73, "Ni 3d": 10, "Cu 3d": 3, "P 3p": 3, "the rest": 11}, "states_at_the_fermi_level_per_eV_per_atom_of_its_element": {"Zr 4d": 0.96, "Ni 3d": 0.53, "Cu 3d": 0.17, "P 3p": 0.077}}, "ground_state": {"method": "r²SCAN", "program": "our DFT code", "energy_above_hull_meV_per_atom": 4, "magnetic_order": "ferromagnetic", "kind_of_order_is_decided_in_this_method": false}, "notes_on_the_results": {"notes": ["Within 1.5 eV of the Fermi level the density of states, per eV and atom and averaged over about 0.1 eV, is highest (1.03) at −0.85 eV. Within 1.5 eV of the Fermi level it is lowest (0.30) at +1.10 eV.", "The remaining notes are on the crystal's structure and ground state.", "The magnetic order is undecided, since the lowest states are too close to rank with confidence. DFT often gives a metal weak moments that the real one lacks, so this one's may not be real."]}, "run_times": {"this_property": ["Our DFT code, r²SCAN single point with density of states, 2 runs (8 atoms, 2,340-point k-mesh for the density of states, spin-polarised): 2.4 min (350 k-points) and 5.0 min (1,320 k-points) on 16 vCPUs (AMD EPYC)."]}}